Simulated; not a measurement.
{"material": "amorphous Al₃₉Y₂₆Si₁₈Ba₁₇ oxynitride with 41% N", "family": "silicate glasses and oxynitrides", "design": {"base": "Al", "second": "Si", "second_percent": 18, "third": "Y", "third_percent": 26, "fourth": "Ba", "fourth_percent": 17, "nitrogen": 41}, "nominal_atomic_percent": {"Al": 17.34, "Ba": 7.56, "N": 22.77, "O": 32.77, "Si": 8.0, "Y": 11.56}, "method": "One cell of this glass, which learned potentials quenched from the melt and DFT then relaxed. One cell's values scatter about the glass's. Springs kept the hot anions from pairing. So fast a quench leaves more disorder than a real glass has, and the composition may really crystallise or unmix. VASP then calculated the cells in r²SCAN+rVV10 at one k-point, without spin. A cell counts as relaxed if no force is over 0.15 eV/Å. A learned potential proposes how the ions follow a strain or a field, and directions in which it slides are pinned. That can leave one cell's modulus a fifth too high. The moduli are Voigt's averages, an upper bound. Neighbours are counted within 1.32 times the cation's usual distance to its three nearest anions, and their means are over the cations. The mean bond length averages each kind of bond's median. The formation energy is from the elements' crystals and molecules, whose runs had their own cutoff and k-meshes, with no correction. The electrons' responses are plain r²SCAN's. The spectrum is of independent electrons on a finer mesh, with the empty bands raised by HSE06's shift. Tauc's line is fitted where α is 30,000 to 200,000 per cm, and no gap is given where it ends well below the cells' lowest transitions. The index is at 633 nm, from ε∞ in a finite field, with that spectrum's dispersion.", "check_against_measurements": {"summary": "Against measurements on dense films and bulk glasses of oxides and oxynitrides, this method's mean error, and its root-mean-square error in a change, were: density 1% low and 5% (45 cases); Young's modulus 18% low and 21% (29 cases); index 1% high and 3% (34 cases); dielectric constant κ 3% low and 37% (76 cases); Tauc gap 13% low and 23% (31 cases, and 1 with no value). Over amorphous materials of all sorts, they were 1% high and 2% for 50 bond lengths, and 1% high and 13% for 53 coordination numbers. No formation energy or thermal conductivity was compared.", "properties": {"density": {"bar": "met", "least_change_taken_as_resolved": "12%"}, "Young's modulus": {"bar": "missed, with an error in a change of 21% (23% among films), against a bar of 11% and 64% for predicting no change", "least_change_taken_as_resolved": "26%"}, "refractive index": {"bar": "missed, with an error in a change of 4.1% among films, against a bar of 3.5% and 19% for predicting no change", "least_change_taken_as_resolved": "7%"}, "dielectric constant κ": {"bar": "missed, with an error in a change of 37% (45% among films), against a bar of 15% and 90% for predicting no change", "least_change_taken_as_resolved": "45%"}, "Tauc gap": {"bar": "missed, with an error in a change of 23%, against a bar of 9% and 39% for predicting no change", "least_change_taken_as_resolved": "26%"}, "mean bond length": {"bar": "missed, with an error in a change of 2.7% among films, against a bar of 2% and 22% for predicting no change", "least_change_taken_as_resolved": "4%"}, "mean coordination number": {"bar": "missed, with an error in a change of 13% (15% among films), against a bar of 10% and 69% for predicting no change", "least_change_taken_as_resolved": "17%"}}}, "atoms_in_the_cell": {"Al": 17, "Ba": 7, "N": 22, "O": 32, "Si": 8, "Y": 11}, "density_g_per_cm3": 4.217, "youngs_modulus_gpa": 103.769, "mean_coordination": 5.186, "mean_bond_length_angstrom": 2.225, "formation_energy_ev_per_atom": -2.52, "bulk_modulus_gpa": 88.498, "shear_modulus_gpa": 39.771, "failures": [], "structure_from_the_learned_potential": {"cubic_cell_side_angstrom": 11.108, "positions_angstrom": {"Al": [[3.607, 6.523, 4.193], [4.588, 2.605, 6.409], [7.09, 3.023, 4.597], [9.932, 2.103, 3.616], [7.182, 1.936, 1.749], [1.216, 7.725, 9.939], [0.913, 4.95, 10.192], [8.946, 7.64, 3.225], [0.414, 3.678, 1.573], [6.931, 4.64, 10.797], [1.916, 8.203, 4.983], [0.969, 10.513, 9.64], [7.584, 4.17, 7.798], [4.84, 7.912, 6.507], [6.67, 6.344, 4.796], [9.893, 5.729, 0.31], [5.362, 3.805, 9.125]], "Ba": [[6.918, 9.937, 4.306], [8.899, 9.752, 0.337], [6.213, 0.841, 9.439], [1.673, 2.003, 5.008], [9.703, 2.293, 9.918], [1.865, 0.307, 1.545], [3.814, 3.949, 1.231]], "N": [[4.211, 6.473, 7.622], [5.691, 3.959, 7.24], [4.309, 9.372, 2.161], [3.894, 8.341, 4.945], [3.564, 1.447, 7.303], [1.8, 9.005, 3.296], [8.181, 2.483, 3.25], [7.176, 3.458, 9.435], [1.923, 6.374, 4.952], [2.455, 4.886, 9.115], [0.466, 6.512, 11.086], [5.518, 2.174, 4.885], [5.262, 5.435, 10.048], [7.127, 7.083, 3.209], [5.704, 0.893, 2.385], [1.253, 9.485, 6.051], [9.892, 6.434, 2.276], [10.788, 10.114, 8.404], [2.281, 9.777, 8.563], [0.647, 7.487, 8.096], [3.795, 11.05, 4.351], [3.053, 7.309, 10.392]], "O": [[3.868, 6.435, 2.463], [6.714, 9.669, 1.5], [1.299, 4.926, 2.464], [8.51, 8.582, 8.645], [9.047, 9.626, 6.38], [7.958, 1.087, 0.45], [6.546, 7.524, 6.137], [5.021, 9.221, 7.705], [4.299, 2.677, 9.903], [8.027, 5.91, 0.203], [0.183, 2.184, 2.464], [4.944, 5.714, 5.095], [10.557, 5.319, 6.425], [7.989, 5.859, 7.812], [7.424, 4.738, 4.705], [3.393, 2.235, 3.042], [4.609, 10.924, 0.067], [10.459, 0.763, 4.564], [9.856, 4.067, 1.141], [10.45, 3.477, 4.771], [1.191, 1.008, 10.184], [1.343, 3.513, 0.084], [6.639, 3.685, 1.206], [5.934, 8.306, 10.455], [0.48, 3.124, 7.224], [9.81, 7.452, 4.848], [10.328, 4.757, 9.711], [8.796, 3.245, 6.876], [3.341, 4.076, 6.272], [9.141, 9.379, 3.02], [0.977, 9.292, 10.954], [8.386, 0.158, 8.588]], "Si": [[10.288, 3.698, 6.426], [5.345, 10.566, 1.489], [3.468, 9.522, 3.612], [9.145, 10.012, 7.983], [3.713, 6.042, 9.443], [0.939, 9.133, 7.668], [4.606, 1.318, 3.657], [4.571, 5.109, 6.628]], "Y": [[6.656, 7.348, 8.729], [1.584, 5.567, 7.132], [9.549, 7.207, 7.08], [10.521, 9.807, 4.693], [4.032, 9.225, 9.857], [2.376, 2.449, 8.975], [8.161, 4.882, 2.433], [5.678, 7.616, 1.454], [3.394, 10.495, 6.68], [11.054, 5.652, 4.089], [1.775, 7.169, 1.67]]}}, "structure_relaxed_by_dft": {"cubic_cell_side_angstrom": 11.068, "positions_angstrom": {"Al": [[3.547, 6.511, 4.182], [4.582, 2.576, 6.409], [7.257, 2.992, 4.788], [9.901, 2.067, 3.52], [7.144, 1.933, 1.764], [1.235, 7.642, 9.855], [0.94, 4.886, 10.156], [8.896, 7.637, 3.167], [0.454, 3.639, 1.571], [6.934, 4.605, 10.718], [1.896, 8.192, 5.034], [0.976, 10.42, 9.708], [7.504, 4.147, 7.721], [4.838, 7.873, 6.483], [6.633, 6.34, 4.751], [9.878, 5.711, 0.33], [5.339, 3.758, 9.096]], "Ba": [[7.004, 10.095, 4.344], [8.816, 9.634, 0.327], [6.217, 0.807, 9.425], [1.627, 1.941, 5.039], [9.692, 2.227, 9.902], [2.001, 0.362, 1.568], [3.817, 3.982, 1.304]], "N": [[4.176, 6.441, 7.584], [5.636, 3.963, 7.22], [4.217, 9.371, 2.158], [3.852, 8.319, 4.951], [3.552, 1.442, 7.338], [1.748, 9.036, 3.356], [8.143, 2.449, 3.259], [7.168, 3.404, 9.357], [1.884, 6.37, 4.984], [2.458, 4.826, 9.052], [0.49, 6.453, 11.015], [5.64, 2.098, 4.979], [5.264, 5.399, 9.991], [7.094, 7.073, 3.162], [5.661, 0.917, 2.405], [1.235, 9.503, 6.073], [9.848, 6.461, 2.189], [10.732, 10.069, 8.486], [2.259, 9.719, 8.587], [0.625, 7.449, 8.031], [3.816, 11.031, 4.388], [3.066, 7.254, 10.326]], "O": [[3.825, 6.47, 2.456], [6.659, 9.651, 1.552], [1.323, 4.909, 2.442], [8.438, 8.601, 8.58], [9.125, 9.58, 6.334], [7.918, 1.052, 0.469], [6.543, 7.51, 6.102], [5.013, 9.159, 7.706], [4.314, 2.646, 9.949], [8.031, 5.872, 0.136], [0.231, 2.116, 2.418], [4.902, 5.722, 5.072], [10.406, 5.282, 6.32], [7.956, 5.819, 7.766], [7.373, 4.751, 4.635], [3.448, 2.334, 3.202], [4.565, 10.914, 0.096], [10.368, 0.754, 4.535], [9.854, 4.038, 1.163], [10.401, 3.48, 4.615], [1.185, 0.956, 10.253], [1.404, 3.466, 0.098], [6.63, 3.667, 1.177], [5.952, 8.305, 10.446], [0.26, 3.036, 7.127], [9.778, 7.46, 4.767], [10.341, 4.651, 9.652], [8.525, 3.228, 6.493], [3.301, 4.03, 6.211], [9.102, 9.376, 2.951], [1.063, 9.178, 11.005], [8.349, 0.251, 8.381]], "Si": [[10.124, 3.667, 6.247], [5.297, 10.554, 1.524], [3.443, 9.517, 3.65], [9.13, 10.01, 7.927], [3.715, 5.99, 9.374], [0.906, 9.12, 7.674], [4.653, 1.356, 3.74], [4.51, 5.083, 6.584]], "Y": [[6.639, 7.319, 8.714], [1.481, 5.493, 7.1], [9.459, 7.214, 6.978], [10.569, 9.756, 4.567], [4.024, 9.192, 9.858], [2.405, 2.391, 9.059], [8.116, 4.842, 2.427], [5.635, 7.614, 1.485], [3.396, 10.458, 6.705], [11.027, 5.66, 4.001], [1.775, 7.295, 1.587]]}}, "run_times": ["melt and quench on the learned potential PET-MAD-S 1.6 (with VASP's single points, to correct its pressure), 6 runs (97 to 101 atoms): 7,161 to 7,559 s each on 4 vCPUs (AMD EPYC).", "r²SCAN+rVV10 relaxation in VASP, 6 runs (97 to 101 atoms): 418 to 1,149 s each on 16 vCPUs (AMD EPYC, Intel Xeon).", "r²SCAN response to a field in VASP, 4 runs (97 to 101 atoms): 863 to 2,120 s each on 16 vCPUs (AMD EPYC, Intel Xeon).", "r²SCAN+rVV10 force constants in VASP, 4 runs (97 to 101 atoms): 464 to 903 s each on 16 vCPUs (AMD EPYC, Intel Xeon).", "r²SCAN+rVV10 elastic constants in VASP, 6 runs (97 to 101 atoms): 671 to 1,448 s each on 16 vCPUs (AMD EPYC, Intel Xeon).", "HSE06 levels in VASP, 4 runs (97 to 101 atoms): 182 to 293 s each on 16 vCPUs (AMD EPYC, Intel Xeon).", "r²SCAN optical spectrum in VASP, 4 runs (97 to 101 atoms): 459 to 788 s each on 16 vCPUs (AMD EPYC, Intel Xeon)."]}